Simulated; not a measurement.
{"formula": "YNiCu4", "space_group": "P-6m2", "property": "core-level shift in X-ray photoemission", "of": {"line": "Y 3d", "reference": "yttrium, in space group 194"}, "method": {"name": "r²SCAN without spin–orbit coupling, with a core electron lifted to the Fermi level on one atom in a supercell of 36 atoms, and the valence electrons relaxed (ΔSCF). Our own script subtracts the reference crystal's result", "program": "VASP 6.6.1", "known_error": "In our tests on 43 lines of metals it missed the measured shifts by 0.3 eV on average, and Pd's and Pt's in intermetallics were about 0.6 too high."}, "notes": ["A positive shift is a higher binding energy than the reference's. The initial-state part is from the level's depth in the ground state, and the screening part is positive where the hole is screened less well than in the reference. Satellites, vibrations and surfaces are left out.", "The level's depth is from the crystal's own cell, and the screening part from two runs of the supercell with the same settings, with the hole and without. There the hole's atom is a species of its own, and the others may have softer PAW files.", "The reference was calculated at its measured structure."], "values": {"binding_energy_from_the_fermi_level_eV": 156.06, "binding_energy_shift_eV": 0.26, "initial_state_part_eV": -0.07, "screening_part_eV": 0.33, "counted_from": "the Fermi level", "reference_counted_from": "the Fermi level"}, "structure": {"cell": {"a": 4.948, "c": 4.016}, "sites": [["Y", "1a", 0, 0, 0], ["Ni", "1c", "1/3", "2/3", 0], ["Cu", "1e", "2/3", "1/3", 0], ["Cu", "3k", 0.4991, 0.5009, 0.5]], "relaxed_in": "r²SCAN", "starting_structure": "a guess, made by putting other elements into another crystal's structure, and relaxing or resizing it with learned potentials"}, "ground_state": {"method": "r²SCAN", "program": "our DFT code", "energy_above_hull_meV_per_atom": 0, "magnetic_order": "none"}, "run_times": {"this_property": ["VASP, r²SCAN ground state with its core levels, 2 runs: 54 s (2 atoms, 3,888 k-points) and 98 s (6 atoms, 1,200 k-points) on 16 vCPUs (Intel Xeon).", "VASP, r²SCAN ΔSCF core-level binding energy from a ground state and a core-hole run, 2 runs (36 atoms): 9.4 min (3×3×3 k-mesh) and 17 min (4×4×4 k-mesh) on 16 vCPUs.", "Together these used 7.8 vCPU-hours.", "Its runs, timed or not, include those on its reference."]}}